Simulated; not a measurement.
{"formula": "Ca2CoPtO6", "space_group": "P-1", "property": "Bader charges", "method": {"name": "r²SCAN+U (U = 2.3 eV on Co), with Bader's analysis of the density", "program": "our DFT code", "known_error": "In our tests on over 100 crystals, our DFT code's and VASP's mean charges of an element differed by 0.01 e in the median, and by about 0.3 e at most, in perchlorates, where our DFT code's match a calculation with all the electrons."}, "notes": ["A Bader charge is not an oxidation state: in a salt it's usually smaller, and in an alloy it also counts how the atoms share the space.", "Our own script averages the atoms' charges, and gives any maximum of the density on a bond between two like atoms of a non-metal or metalloid to those atoms.", "Electrons between the atoms, as in an electride, count as an atom's unless the density has a maximum there.", "The values leave out spin–orbit coupling.", "The remaining notes are on the crystal's structure and ground state.", "A non-collinear magnetic order, of which none was calculated, may be lower.", "r²SCAN+U can choose the wrong magnetic order, or give one to a crystal that really has none."], "caution": "The crystal's structure or ground state is in some doubt; see the notes after the results.", "values": {"mean_charges_e": {"Ca": 1.61, "Co": 1.76, "Pt": 1.77, "O": -1.13}, "mean_basin_volumes_Å3": {"Ca": 11.5, "Co": 7.4, "Pt": 11.6, "O": 12.0}}, "structure": {"cell": {"a": 5.363, "b": 5.409, "c": 5.439, "alpha": 119.42, "beta": 90.99, "gamma": 118.69}, "sites": [["Ca", "2i", 0.2664, 0.522, 0.7671], ["Co", "1a", 0, 0, 0], ["Pt", "1f", 0.5, 0, 0.5], ["O", "2i", 0.1541, 0.894, 0.6486], ["O", "2i", 0.3014, 0.0071, 0.1951], ["O", "2i", 0.3048, 0.5049, 0.1904]], "relaxed_in": "r²SCAN+U (U = 2.3 eV on Co)", "starting_structure": "a calculated one from the Alexandria database"}, "ground_state": {"method": "r²SCAN+U", "program": "our DFT code", "energy_above_hull_meV_per_atom": 98, "magnetic_order": "antiferromagnetic", "kind_of_order_is_decided_in_this_method": false}, "notes_on_the_results": {"notes": ["The remaining notes are on the crystal's structure and ground state.", "The magnetic order is undecided, since the lowest states are too close to rank with confidence.", "In its magnetic order, a distortion shifts atoms by up to 0.02 Å, which is averaged out in the structure that is given.", "The crystal comes out as a metal with its U, which suits insulators: a U favours moments, and an order of charges or orbitals that would open a gap can be missed."]}, "run_times": {"this_property": ["Our DFT code, r²SCAN+U single point with Bader charges (20 atoms, 405 k-points, spin-polarised): 4.6 min on 16 vCPUs (AMD EPYC)."]}}